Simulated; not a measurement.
{"formula": "AcOAt", "space_group": "P4/nmm", "property": "refractive index and optical absorption", "method": {"name": "r²SCAN with spin–orbit coupling, by independent particles, with the shift that would give HSE06's gap without the coupling, and without excitons, local fields or phonons", "program": "dft", "known_error": "In our tests it missed 15 measured gaps of compounds of Tl, Pb or Bi by 0.4 eV on average, mostly too low, and eight refractive indices were 4% too high."}, "notes": ["Each transition is smeared by 0.1 eV, which limits how well an onset is placed.", "Local fields would lower the index and the absorption most for light polarised perpendicular to its layers. In our tests on four layered semiconductors, that index less the one within the layers was 0.2 to 0.6 too high, so a large birefringence may be half the real one, and a small one many times too small or of the wrong sign.", "The remaining notes are on the crystal's structure and ground state.", "Nearly all the compounds of At from which the hull is built are copies of like elements' compounds, so a missing competing phase is likelier than usual.", "Spin–orbit coupling, left out unless a result names it, is strong in At. In our r²SCAN tests it raised four astatides' formation energies by 0.2 eV per At atom, lowered KAtF₄'s by as much, and narrowed the astatides' gaps by up to 0.9 eV.", "The gap in r²SCAN+rVV10 is typically 20 to 30% too narrow, by our tests.", "With spin–orbit coupling a gap in r²SCAN+rVV10 is usually too narrow, so it needn't be nearer the real one than the gap without."], "values": {"refractive_index_at_long_wavelengths": 2.23, "electronic_permittivity": 4.96, "refractive_index_at_589_nm": 2.33, "refractive_index_at_589_nm_by_polarisation": {"across c": 2.36, "along c": 2.26}, "birefringence_at_long_wavelengths": 0.083, "birefringence_at_589_nm": 0.105, "abbe_number": 16, "onset_of_direct_absorption_at_1_per_μm_eV": 3.27, "onset_above_band_gap_eV": 0.09, "onset_of_direct_absorption_at_10_per_μm_eV": 3.99, "direct_absorption_at_589_nm_per_μm": 0, "efficiency_of_an_ideal_solar_cell_0.5_μm_thick_by_direct_absorption_percent": 2.4}, "structure": {"origin_choice": 2, "cell": {"a": 4.321, "c": 9.51}, "sites": [["Ac", "2c", 0.25, 0.25, 0.1292], ["O", "2a", 0.75, 0.25, 0], ["At", "2c", 0.25, 0.25, 0.6602]], "relaxed_in": "r²SCAN+rVV10", "starting_structure": "a guess, made by putting other elements into another crystal's structure, with its cell estimated from like compounds, by learned potentials and a fit to DFT's volumes"}, "ground_state": {"method": "r²SCAN+rVV10", "program": "dft", "energy_above_hull_meV_per_atom": 0, "magnetic_order": "none"}, "notes_on_the_results": {"notes": ["Every transition is moved up by 0.21 eV, which without the coupling would make the least direct gap 4.06 eV, as in HSE06. The coupling narrows r²SCAN's least direct gap by 0.88 eV, to 2.97 eV, which the shift makes 3.18 eV. It narrows r²SCAN's band gap by 0.88 eV, and the same change turns the 4.06 eV in HSE06 into 3.18 eV.", "Some polarisation reaches 1 per μm at 3.23 eV, and at 3.44 eV all of them do, a spread of 0.21 eV. By axis, it is first reached at 3.23 eV across c and 3.44 eV along c.", "Up to 10 eV, the mean ε₂, smoothed by 0.1 eV, has peaks of 6.8 at 4.9 eV, 6.4 at 6.1 eV and 6.4 at 7.5 eV.", "Sunlight (AM1.5G) offers 1.1 mA/cm² above the band gap of 3.18 eV, of which a film 500 nm thick on a mirror, with no reflection at its front, absorbs 0.9. With only the radiative loss of a perfect absorber with that gap, a film's efficiency would be 2.4%.", "Without the coupling, by the same functional and shift, absorption would reach 1 per μm at 4.09 eV, which is 0.03 eV above its band gap of 4.06 eV; the spread between polarisations would be 0.21 eV; the index at 589 nm would be 2.27; the Abbe number would be 20.7; a film's efficiency would be 0.0%.", "HSE06's own gap with the coupling is 3.07 eV, where this spectrum takes 3.18."]}, "run_times": {"this_property": ["r²SCAN single point, 2 runs (6 atoms): 7 s (64 k-points) and 15 s (216 k-points) on 4 vCPUs (Intel Xeon).", "r²SCAN single point with band energies, 2 runs (6 atoms, 64 k-points): 10 s (bands at 3 k-points) and 21 s (bands at 58 k-points) on 4 vCPUs (Intel Xeon).", "HSE06 single point with band energies (6 atoms, 36 k-points, bands at 3 k-points): 28 s on 16 vCPUs (Intel Xeon).", "r²SCAN+SOC single point with band energies (6 atoms, 64 k-points, with a search for the band edges over many further k-points): 2.7 min on 16 vCPUs (Intel Xeon).", "r²SCAN+SOC single point with independent-particle optics (6 atoms, 72 k-points, 9,000-point k-mesh for the optics, 112 empty bands): 34 min on 32 vCPUs (Intel Xeon).", "r²SCAN single point with independent-particle optics (6 atoms, 72 k-points, 9,000-point k-mesh for the optics, 56 empty bands): 2.4 min on 16 vCPUs (Intel Xeon).", "r²SCAN single point with independent-particle optics (6 atoms, 100 k-points, 56 empty bands, k·p interpolation between the k-points): 3.5 min on 4 vCPUs (Intel Xeon).", "Together these used 20 vCPU-hours."]}}